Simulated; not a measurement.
{"formula": "ScMgNi2", "space_group": "P4/mmm", "property": "orbital make-up of the electronic states", "method": {"name": "r²SCAN, with Löwdin's projections of the states", "program": "our DFT code", "known_error": "In our tests on 61 crystals, our DFT code and VASP agreed within 0.05 eV on a centre and 1 point on a share nine times in ten, but another choice of orbitals often changes a share by 10 to 60% of itself, and typically moves a centre by 0.1 eV, or by 0.3 for an early metal's d and 0.7 for a metal's p."}, "notes": ["Our DFT code projects the states on free atoms' orbitals, made orthogonal by Löwdin's method, and our own script averages over energy, so counts and shares are approximate.", "A shell's centre is the mean energy of the middle 80% of its filled states, over all its element's atoms, and its marks are the means around their 10% and 90% points. Its count includes its share of the bonds, so a formally empty shell has one too.", "Energies are from the Fermi level, and states are counted down to −12 eV, or −17 for Sc 3d. A shell may have gaps between its marks, so its centre is a mean and needn't be a level. Weight in a distant band can pull a mark far out, and the centre too.", "Densities of states are of both spins, and are converged to about 5%, except beside narrow peaks and in dips. Those at the Fermi level are averaged over about 0.1 eV, so beside a steep edge they take in its tail.", "The rest of the states lies in shells that aren't named, such as most elements' outer s, or in no orbital, as between the atoms. Most metals' empty p shells aren't projected on, so their neighbours' counts and shares take in part of that weight.", "The d shell of Sc is wide enough to take in part of the neighbours' states, so its weight in the filled states and at the Fermi level can be too high."], "caution": "The crystal's structure or ground state is in some doubt; see the notes after the results.", "values": {"filled_shells": {"Sc 3d": {"electrons_per_atom": 2.0, "centre_eV": -2.22, "lower_mark_eV": -3.6, "upper_mark_eV": -0.6}, "Ni 3d": {"electrons_per_atom": 9.0, "centre_eV": -1.89, "lower_mark_eV": -2.8, "upper_mark_eV": -1.1}}, "states_at_the_fermi_level_per_eV_per_atom": 0.57, "mean_states_per_eV_per_atom_in_ranges_from_the_fermi_level": {"−1.5 to 0 eV": 0.95, "−0.3 to 0 eV": 0.62, "0 to 0.3 eV": 0.57, "0 to 1.5 eV": 0.56}, "shares_at_the_fermi_level_percent": {"Ni 3d": 44, "Sc 3d": 21, "the rest": 35}, "states_at_the_fermi_level_per_eV_per_atom_of_its_element": {"Sc 3d": 0.48, "Ni 3d": 0.51}}, "structure": {"cell": {"a": 3.117, "c": 6.065}, "sites": [["Sc", "1a", 0, 0, 0], ["Mg", "1b", 0, 0, 0.5], ["Ni", "2h", 0.5, 0.5, 0.2506]], "relaxed_in": "r²SCAN", "starting_structure": "a calculated one from the Alexandria database"}, "ground_state": {"method": "r²SCAN", "program": "our DFT code", "energy_above_hull_meV_per_atom": 74, "magnetic_order": "none"}, "notes_on_the_results": {"notes": ["Within 1.5 eV of the Fermi level the density of states, per eV and atom and averaged over about 0.1 eV, is highest (4.11) at the lower end of that range. Within 1.5 eV of the Fermi level it is lowest (0.37) at −0.75 eV.", "The remaining notes are on the crystal's structure and ground state.", "Another structure of this formula, one built by analogy in space group Fm-3m, lies 9 meV per atom below the crystal."]}, "run_times": {"this_property": ["Our DFT code, r²SCAN single point with density of states (4 atoms, 726 k-points, 4,851-point k-mesh for the density of states): 15 s on 4 vCPUs (AMD EPYC)."]}}